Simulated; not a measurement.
{"formula": "HgSnBi2", "space_group": "P4/mmm", "property": "relaxed structure and formation energy", "method": {"name": "r²SCAN+rVV10", "program": "our DFT code"}, "notes": ["A learned potential took the relaxation's first steps, and DFT finished it. No distortion of lower symmetry was looked for, except any that an order of spins or orbitals brings, so the crystal may be unstable against one.", "The values with spin–orbit coupling rest on a further run, with no atom moved. All the others leave it out. In our tests on six compounds, our DFT code and VASP differed by 0.01 eV per atom on average in the coupling's effect on the formation energy.", "The hull is built from a list of measured and predicted phases of these elements, in the same method. Most of those were relaxed by a learned potential and then loosely by DFT, which in a few left the potential's cell as it was.", "Without spin–orbit coupling, which lowers free atoms of Tl, Pb, Bi and Po, the cohesive energy is too high.", "The states at the Fermi level are averaged over about 0.1 eV.", "Our list of phases has no other structure of this formula, so none was compared."], "structure": {"cell": {"a": 5.098, "c": 4.334}, "sites": [["Hg", "1a", 0, 0, 0], ["Sn", "1c", 0.5, 0.5, 0], ["Bi", "2e", 0, 0.5, 0.5]], "relaxed_in": "r²SCAN+rVV10", "before_relaxation": {"source": "a calculated one from the Alexandria database", "space_group": "P4/mmm", "cell": {"a": 5.183, "c": 4.349}, "sites": [["Hg", "1a", 0, 0, 0], ["Sn", "1c", 0.5, 0.5, 0], ["Bi", "2e", 0, 0.5, 0.5]]}}, "values": {"formation_energy_eV_per_atom": 0.18, "energy_above_hull_meV_per_atom": 180, "cohesive_energy_eV_per_atom": 2.15, "band_gap_eV": 0.0, "states_at_fermi_level_per_eV_per_atom": 0.59, "unenhanced_sommerfeld_coefficient_mJ_per_K2_per_mol_of_atoms": 1.39, "density_g_per_cm3": 10.87, "volume_Å3_per_atom": 28.16, "magnetic_order": "none", "formation_energy_with_spin_orbit_eV_per_atom": 0.167, "band_gap_with_spin_orbit_eV": 0.0, "states_at_fermi_level_with_spin_orbit_per_eV_per_atom": 0.56, "dimensions_of_bonding": 3, "is_polar": false, "nearest_neighbours_Å": {"Hg–Bi": 3.35, "Sn–Bi": 3.35}, "neighbours": {"Hg": "8 Bi at 3.35 Å and 4 Sn at 3.60 Å [cuboctahedron]", "Sn": "8 Bi at 3.35 Å and 4 Hg at 3.60 Å [cuboctahedron]", "Bi": "4 Hg at 3.35 Å, 4 Sn at 3.35 Å and 4 Bi at 3.60 Å [cuboctahedron]"}, "lowest_mixture_of_other_formulas": [{"formula": "Bi", "share_of_atoms": 0.5}, {"formula": "Hg", "share_of_atoms": 0.25}, {"formula": "Sn", "share_of_atoms": 0.25}], "energy_above_that_mixture_meV_per_atom": 180}, "notes_on_the_results": {"notes": ["The formation energy is relative to solid Hg, grey Sn and rhombohedral Bi.", "No moments survive from a start with parallel spins."], "on_the_method": {"known_error": "On compounds with a large volume per atom in our tests, it missed measured formation enthalpies by 0.06 eV per atom and volumes by 1.7% on average. Its competing phases and elements may have used any of our builds. Put on one zero, their energies agreed within 0.13 meV per atom in nine of ten, but about one magnetic run in fifty ended in another state."}}, "run_times": {"relaxation_and_ground_state": ["The learned potential PET-MAD, first guess at the structure, which DFT may not use (4 atoms): 15 s on 4 vCPUs (AMD EPYC).", "Our DFT code, r²SCAN+rVV10 single point, 3 runs (4 atoms): from 4 s (250 k-points, light settings) to 5 s (250 k-points, spin-polarised, light settings) on 4 vCPUs (AMD EPYC), summing to 14 s.", "Our DFT code, r²SCAN+rVV10 relaxation (4 atoms, 320 k-points, 9 steps): 13 s on 4 vCPUs (AMD EPYC).", "Our DFT code, r²SCAN+rVV10 relaxation (4 atoms, 1,800 k-points, 10 steps): 17 s on 16 vCPUs (Intel Xeon).", "Our DFT code, r²SCAN+rVV10 single point with band energies (4 atoms, 384 k-points, bands at 198 k-points): 8 s on 4 vCPUs (AMD EPYC).", "Our DFT code, r²SCAN+rVV10 single point with density of states (4 atoms, 1,573 k-points): 12 s on 4 vCPUs (AMD EPYC).", "Our DFT code, r²SCAN+rVV10+SOC single point with density of states (4 atoms, 1,573 k-points): 11 s on 16 vCPUs (AMD EPYC).", "Together these used 12 vCPU-minutes."]}}